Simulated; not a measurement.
{"material": "amorphous SiO₂/largely crystalline HfO₂ with an oxide layer of Ag", "family": "dipole layers between amorphous silica and largely crystalline hafnia", "design": {"dopant": "Ag", "codopant": null, "share": 50}, "added_cations_1e14_per_cm2": {"Ag": 7.26}, "method": "Learned potentials made this structure. NEP89 quenched the two films, and PET-MAD relaxed them, and then, with every mass set to 25 u, melted the middle of the stack at 5000 K, held it at 3200 K for 4.5 ps, cooled it to 1400 K in 9 ps and then to 100 K, and relaxed it. r²SCAN at 500 eV (PAW, Γ point, dipole correction) then relaxed it for up to 12 steps, towards 0.12 eV/Å. Atoms tagged 0 stayed where the potentials put them, and those tagged 2 moved as one body. The undoped stacks' and crystalline oxides' values were calculated beforehand in the DFT code, with the same PAW files. A threshold shift is the vacuum step of a blank, which is the same stack with a layer of HfO₂, less this stack's.", "check_against_measurements": "This method missed its check: for six elements, differences between mean shifts were 0.32 V off, where 0.25 was allowed and predicting no change gives 0.44. That supports a large change's direction, and not its size. The other quantities are unchecked. No measured shift was compared for Ag.", "limits": "There is no silicon channel, gate metal or fixed charge, and the layer was put at the interface by hand. The potentials have no explicit long-range electrostatics. PET-MAD's energies favour large dipoles more than r²SCAN's do, so it probably exaggerates differences between layers. The slab's free faces can set its gap. The melt's height is fixed by an assumed volume for each oxide, which the added thickness mostly repeats.", "note": "This is one small glass. Its step scatters from glass to glass by 0.6 to 1.2 V, depending on the layer, so only the mean of many is a prediction. A state's shares are as the DFT code divides it among the atoms, and another division would give other shares.", "zero_of_the_shifts": "The blank only adds HfO₂ to HfO₂, which should shift nothing, yet its vacuum step lies 0.26 ± 0.05 V from that of the stack with no layer, for an unknown cause. So the zero of these shifts is unsure by about that much, and those from the blank were mostly more negative than the measured ones.", "threshold_shift_of_all_cells_V": {"mean": -0.943, "standard_error": 0.082, "cells": 121, "mean_from_the_stack_with_no_layer": -0.669}, "r2SCAN": {"vacuum_step_hafnia_less_silica_eV": -1.494, "slab_gap_eV": 2.189, "highest_filled_state_shares": {"O": 0.4, "Si": 0.01, "Hf": 0.02, "Ag": 0.57}, "lowest_empty_state_shares": {"O": 0.36, "Si": 0.04, "Hf": 0.02, "Ag": 0.58}, "threshold_shift_V": 0.76, "largest_force_left_eV_per_angstrom": 1.007, "dopants": {"Ag": {"effective_coordination_number": 2.71, "oxygen_bond_angstrom": 2.265, "share_of_its_oxygens_on_Si": 0.77, "share_of_its_oxygens_on_Hf": 0.31}}, "Si_O_Si_bridges": 40, "oxygens_on_one_Si": 16, "O_O_bonds": 0}, "structure_from_the_learned_potentials": {"cell_angstrom": [10.5, 10.5, 29.0], "elements": "O O Si O O O O O O O Si O O O Si Si O O Si Si O O Si Si O O Si O Si Si O Si Si Si Si Si O Si Si O Si O Si O O O O O Si O O O O O O Si O O O O O O O Si O O Si O O O O O O Hf Hf Hf O O O Hf O O O O O Hf O O O Hf Hf Hf O O O Hf O O O O O Hf O O O O O O O Hf O O O O Hf O Hf O O Hf Hf O O O Hf O O O O O Hf O Hf Hf Hf Hf O Hf O O O Hf O Hf O Ag Ag O O Ag Ag O Ag Ag Ag Ag", "tags": "101000101101001011110110100000111000111111111010111100001000001000010111221122212111221111121222212112122121221211111212211122222221111211122221111111111111", "positions_angstrom": [[8.626, 9.029, 10.273], [10.096, 2.97, 6.354], [2.509, 0.311, 11.471], [10.276, 7.886, 8.477], [8.275, 9.634, 7.834], [0.673, 5.413, 7.596], [8.533, 5.442, 10.399], [6.567, 9.819, 5.689], [1.053, 6.217, 10.03], [9.12, 9.231, 18.553], [7.968, 6.648, 6.703], [4.298, 7.171, 15.8], [10.433, 0.871, 7.899], [6.603, 4.826, 8.695], [7.806, 8.983, 11.697], [10.237, 1.318, 6.344], [7.923, 3.158, 10.589], [7.03, 0.293, 19.488], [6.864, 0.312, 13.976], [1.4, 4.959, 11.009], [8.426, 7.992, 5.847], [2.994, 1.854, 11.234], [7.696, 1.849, 16.527], [3.906, 7.888, 8.253], [4.206, 7.554, 12.319], [9.047, 0.356, 5.72], [1.273, 0.52, 8.73], [5.052, 3.951, 6.874], [8.095, 9.594, 6.221], [8.754, 8.41, 8.786], [0.149, 3.882, 11.14], [4.65, 8.654, 11.281], [2.986, 2.647, 9.827], [2.573, 0.771, 6.19], [4.541, 2.48, 7.324], [5.128, 10.182, 6.354], [3.908, 10.057, 11.542], [0.538, 8.784, 16.012], [8.51, 0.203, 18.848], [8.484, 7.755, 12.455], [7.08, 4.633, 10.239], [6.255, 8.847, 11.275], [1.34, 0.602, 14.388], [2.649, 4.194, 10.237], [1.652, 5.487, 12.496], [2.347, 10.496, 7.625], [9.671, 8.01, 16.257], [4.578, 6.407, 8.104], [9.3, 3.99, 10.275], [5.645, 1.23, 13.507], [5.994, 4.772, 11.363], [6.296, 9.513, 14.745], [7.896, 7.128, 8.272], [5.435, 1.147, 7.036], [3.135, 2.264, 6.528], [9.962, 4.317, 7.316], [7.839, 10.356, 12.682], [4.354, 2.448, 8.931], [2.32, 7.533, 8.014], [6.473, 6.124, 6.346], [8.878, 5.3, 6.593], [1.109, 0.936, 5.509], [4.168, 8.332, 9.753], [0.96, 6.769, 8.49], [9.624, 3.639, 8.763], [4.681, 8.892, 7.24], [5.628, 5.337, 7.497], [1.729, 2.088, 9.011], [3.78, 10.468, 5.43], [7.22, 6.921, 16.222], [1.757, 3.926, 19.58], [1.508, 10.333, 10.196], [5.716, 5.595, 21.559], [6.97, 2.093, 23.14], [5.577, 1.991, 19.239], [0.747, 2.195, 19.474], [8.439, 5.597, 21.746], [5.716, 2.094, 21.558], [5.678, 0.344, 23.515], [3.005, 7.12, 17.319], [5.677, 7.35, 23.515], [1.048, 9.555, 17.395], [1.759, 0.118, 12.865], [9.714, 3.681, 19.72], [0.424, 3.846, 23.507], [9.555, 7.346, 22.033], [1.835, 7.536, 19.121], [9.883, 7.324, 19.907], [6.291, 1.672, 17.276], [2.657, 0.503, 17.512], [8.489, 7.418, 17.757], [6.972, 9.092, 23.14], [4.088, 9.132, 17.712], [3.191, 2.096, 21.755], [5.719, 9.091, 21.557], [9.553, 3.846, 22.032], [0.424, 0.345, 23.508], [6.837, 3.602, 19.31], [8.44, 9.095, 21.747], [4.44, 3.74, 19.886], [6.712, 8.612, 17.998], [4.303, 7.348, 22.045], [8.172, 3.396, 16.536], [8.12, 7.344, 23.563], [2.865, 3.846, 23.567], [4.761, 7.329, 19.911], [5.677, 3.848, 23.516], [1.448, 2.189, 17.607], [8.118, 3.846, 23.559], [1.715, 9.094, 23.14], [8.788, 1.149, 17.569], [0.423, 7.345, 23.508], [0.334, 9.872, 14.837], [7.806, 1.163, 15.047], [5.562, 5.413, 19.469], [1.746, 0.327, 19.45], [8.404, 4.264, 18.291], [0.466, 5.59, 21.551], [1.75, 7.73, 15.797], [1.717, 5.593, 23.139], [6.972, 5.596, 23.14], [1.79, 5.514, 17.565], [3.944, 1.975, 18.021], [4.303, 5.539, 17.935], [9.554, 0.346, 22.034], [3.188, 9.098, 21.754], [2.864, 0.346, 23.57], [3.189, 5.597, 21.753], [0.463, 2.094, 21.553], [8.12, 0.344, 23.562], [4.304, 0.346, 22.046], [4.495, 0.338, 19.944], [5.787, 8.298, 16.186], [0.565, 9.095, 19.418], [5.428, 9.167, 19.412], [4.305, 3.848, 22.043], [0.637, 2.027, 14.266], [3.02, 3.84, 17.76], [7.337, 5.981, 18.738], [0.465, 9.091, 21.553], [8.436, 2.095, 21.746], [1.717, 2.095, 23.139], [2.863, 7.346, 23.568], [0.711, 5.74, 19.312], [3.232, 3.761, 15.865], [9.356, 1.844, 13.007], [4.087, 5.788, 11.07], [9.707, 0.613, 19.902], [2.552, 0.525, 15.502], [10.414, 6.864, 12.64], [5.827, 2.98, 12.425], [9.734, 5.732, 17.897], [4.42, 2.386, 14.84], [2.733, 7.322, 13.859], [1.848, 3.996, 14.201], [7.946, 7.058, 14.296]]}, "structure_after_r2SCAN": {"cell_angstrom": [10.5, 10.5, 29.0], "elements": "O O Si O O O O O O O Si O O O Si Si O O Si Si O O Si Si O O Si O Si Si O Si Si Si Si Si O Si Si O Si O Si O O O O O Si O O O O O O Si O O O O O O O Si O O Si O O O O O O Hf Hf Hf O O O Hf O O O O O Hf O O O Hf Hf Hf O O O Hf O O O O O Hf O O O O O O O Hf O O O O Hf O Hf O O Hf Hf O O O Hf O O O O O Hf O Hf Hf Hf Hf O Hf O O O Hf O Hf O Ag Ag O O Ag Ag O Ag Ag Ag Ag", "tags": "101000101101001011110110100000111000111111111010111100001000001000010111221122212111221111121222212112122121221211111212211122222221111211122221111111111111", "positions_angstrom": [[8.609, 8.97, 10.284], [10.096, 2.97, 6.354], [2.547, 0.136, 11.39], [10.276, 7.886, 8.477], [8.275, 9.634, 7.834], [0.673, 5.413, 7.596], [8.549, 5.583, 10.35], [6.567, 9.819, 5.689], [1.112, 6.205, 10.01], [8.4, 9.077, 18.035], [7.968, 6.648, 6.703], [3.692, 6.922, 15.392], [10.433, 0.871, 7.899], [6.603, 4.826, 8.695], [7.703, 8.826, 11.644], [10.237, 1.318, 6.344], [7.906, 3.336, 10.643], [6.354, 0.098, 19.025], [6.456, 0.28, 13.612], [1.468, 4.978, 11.012], [8.426, 7.992, 5.847], [3.036, 1.685, 11.204], [7.107, 1.742, 16.16], [3.906, 7.888, 8.253], [4.219, 7.364, 12.473], [9.047, 0.356, 5.72], [1.273, 0.52, 8.73], [5.052, 3.951, 6.874], [8.095, 9.594, 6.221], [8.754, 8.41, 8.786], [0.147, 3.969, 11.106], [4.609, 8.398, 11.292], [3.004, 2.61, 9.873], [2.573, 0.771, 6.19], [4.541, 2.48, 7.324], [5.128, 10.182, 6.354], [3.944, 9.86, 11.6], [-0.106, 8.648, 15.546], [7.838, 0.039, 18.409], [8.366, 7.719, 12.575], [7.068, 4.829, 10.23], [6.224, 8.472, 11.123], [0.853, 0.436, 13.989], [2.743, 4.135, 10.398], [1.626, 5.522, 12.501], [2.347, 10.496, 7.625], [9.016, 7.91, 15.745], [4.578, 6.407, 8.104], [9.311, 4.128, 10.247], [5.459, 1.408, 13.084], [5.851, 5.128, 11.205], [5.605, 9.572, 14.28], [7.896, 7.128, 8.272], [5.435, 1.147, 7.036], [3.135, 2.264, 6.528], [9.962, 4.317, 7.316], [7.514, 10.289, 12.452], [4.354, 2.448, 8.931], [2.32, 7.533, 8.014], [6.473, 6.124, 6.346], [8.878, 5.3, 6.593], [1.109, 0.936, 5.509], [4.053, 8.243, 9.781], [0.96, 6.769, 8.49], [9.624, 3.639, 8.763], [4.681, 8.892, 7.24], [5.628, 5.337, 7.497], [1.726, 2.085, 9.051], [3.78, 10.468, 5.43], [6.573, 6.914, 15.51], [1.059, 3.746, 19.183], [1.546, 10.226, 10.112], [5.036, 5.42, 21.105], [6.291, 1.918, 22.686], [4.927, 1.815, 18.796], [0.032, 2.035, 19.014], [7.759, 5.422, 21.292], [5.037, 1.918, 21.104], [4.999, 0.169, 23.061], [2.325, 6.916, 16.858], [4.997, 7.174, 23.061], [0.355, 9.402, 16.958], [1.646, -0.173, 12.691], [9.02, 3.574, 19.263], [-0.256, 3.67, 23.053], [8.875, 7.17, 21.58], [1.117, 7.35, 18.64], [9.204, 7.168, 19.478], [5.683, 1.493, 16.86], [2.022, 0.312, 17.162], [7.752, 7.288, 17.11], [6.293, 8.916, 22.686], [3.353, 8.97, 17.264], [2.511, 1.921, 21.301], [5.039, 8.915, 21.103], [8.873, 3.67, 21.578], [-0.255, 0.169, 23.054], [6.161, 3.467, 18.877], [7.761, 8.919, 21.293], [3.757, 3.574, 19.412], [5.979, 8.456, 17.436], [3.623, 7.173, 21.591], [7.439, 3.321, 16.054], [7.44, 7.168, 23.11], [2.185, 3.67, 23.113], [4.109, 7.168, 19.476], [4.997, 3.672, 23.062], [0.812, 2.037, 17.209], [7.438, 3.67, 23.105], [1.036, 8.919, 22.686], [8.188, 1.193, 17.31], [-0.257, 7.17, 23.054], [-0.209, 9.745, 14.374], [7.39, 0.936, 14.797], [4.897, 5.257, 19.017], [1.024, 0.163, 19.05], [7.702, 4.145, 17.828], [-0.213, 5.414, 21.097], [1.076, 7.551, 15.371], [1.037, 5.418, 22.685], [6.292, 5.42, 22.686], [1.11, 5.297, 17.114], [3.312, 1.786, 17.612], [3.608, 5.386, 17.552], [8.874, 0.171, 21.58], [2.509, 8.922, 21.301], [2.184, 0.17, 23.116], [2.509, 5.422, 21.299], [-0.216, 1.918, 21.099], [7.44, 0.168, 23.108], [3.625, 0.171, 21.592], [3.828, 0.157, 19.499], [5.105, 8.224, 15.611], [-0.136, 8.898, 18.951], [4.729, 8.987, 18.903], [3.625, 3.672, 21.589], [0.131, 1.804, 13.636], [2.386, 3.662, 17.412], [6.591, 5.827, 18.119], [-0.214, 8.915, 21.099], [7.757, 1.919, 21.292], [1.038, 1.919, 22.685], [2.183, 7.17, 23.114], [-0.007, 5.551, 18.83], [2.892, 3.61, 15.548], [8.839, 1.921, 12.431], [4.011, 5.227, 13.236], [9.015, 0.386, 19.496], [1.964, 0.459, 15.203], [10.241, 6.789, 12.659], [5.683, 3.286, 12.214], [9.017, 5.61, 17.414], [4.12, 2.412, 14.417], [2.245, 7.849, 13.421], [1.48, 3.693, 13.888], [6.807, 6.281, 13.397]]}, "run_times": ["melt and quench of 2 cells with the learned potential PET-MAD, 64 runs (156 atoms): 2,082 to 5,046 s each on 4 vCPUs (AMD EPYC, Intel Xeon).", "r²SCAN relaxation, 124 runs (156 atoms): 103 to 966 s each on 16 vCPUs (AMD EPYC, Intel Xeon).", "HSE06 single point, 4 runs (156 atoms): 426 to 676 s each on 16 vCPUs (AMD EPYC, Intel Xeon)."]}